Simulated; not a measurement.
{"material": "amorphous Ge₃₈S₃₃Se₂₉", "family": "selector and phase-change alloys", "design": {"base": "Ge", "second": "Se", "second_percent": 29, "third": "S", "third_percent": 33, "fourth": null, "fourth_percent": 0}, "nominal_atomic_percent": {"Ge": 38.0, "S": 33.0, "Se": 29.0}, "method": "One cell of this glass, which learned potentials quenched from the melt and DFT then relaxed. One cell's values scatter about the glass's. The melts were cooled under a load, which was chosen to bring six trial glasses near their measured densities. So fast a quench leaves more disorder than a real glass has, and the composition may really crystallise or unmix. VASP then calculated the cells in r²SCAN+rVV10 at one k-point, without spin. A cell counts as relaxed if no force is over 0.15 eV/Å. A learned potential proposes how the ions follow a strain or a field, and directions in which it slides are pinned. That can leave one cell's modulus a fifth too high. The moduli are Voigt's averages, an upper bound. Neighbours are counted within 0.4 Å of the sum of their covalent radii but not across four-membered rings, and their means are over the atoms. The mean bond length averages each kind of bond's median. The formation energy is from the elements' crystals and molecules, whose runs had their own cutoff and k-meshes, with no correction. The electrons' responses are plain r²SCAN's. The spectrum is of independent electrons on a finer mesh, with the empty bands raised by HSE06's shift. Tauc's line is fitted where α is 100,000 to 400,000 per cm. The index is at 1550 nm, from that spectrum alone. The index leaves out the defects' absorption, below the Tauc gap or under 0.25 eV in r²SCAN. A nearly gapless cell's index can be a fifth from the others'.", "check_against_measurements": {"summary": "Against measurements on chalcogenide films and glasses, this method's mean error, and its root-mean-square error in a change, were: density 3% low and 4% (32 cases, and 1 with no value); Young's modulus 14% low and 20% (32 cases); index 7% high and 11% (18 cases); dielectric constant κ 4% high and 24% (8 cases, and 2 with no value); Tauc gap 22% low and 29% (27 cases). Over amorphous materials of all sorts, they were 1% high and 2% for 50 bond lengths, and 1% high and 13% for 53 coordination numbers. Between like materials the Tauc gap did no better than predicting no change. There were too few cases to judge dielectric constant κ. No formation energy or thermal conductivity was compared.", "properties": {"density": {"bar": "met", "least_change_taken_as_resolved": "10%"}, "Young's modulus": {"bar": "missed, with an error in a change of 20%, against a bar of 13% and 44% for predicting no change", "least_change_taken_as_resolved": "22%"}, "refractive index": {"bar": "missed, with an error in a change of 11%, against a bar of 3.5% and 22% for predicting no change", "least_change_taken_as_resolved": "13%"}, "mean bond length": {"bar": "missed, with an error in a change of 2.7% among films, against a bar of 2% and 22% for predicting no change", "least_change_taken_as_resolved": "4%"}, "mean coordination number": {"bar": "missed, with an error in a change of 13% (15% among films), against a bar of 10% and 69% for predicting no change", "least_change_taken_as_resolved": "17%"}}, "failed": {"Tauc gap, between like materials": "an error in a change of 29%, against a bar of 9% and 24% for predicting no change"}}, "atoms_in_the_cell": {"Ge": 38, "S": 33, "Se": 29}, "density_g_per_cm3": 3.687, "youngs_modulus_gpa": 21.838, "mean_coordination": 2.72, "mean_bond_length_angstrom": 2.318, "formation_energy_ev_per_atom": -0.221, "bulk_modulus_gpa": 16.197, "shear_modulus_gpa": 8.562, "failures": [], "structure_from_the_learned_potential": {"cubic_cell_side_angstrom": 13.914, "positions_angstrom": {"Ge": [[5.574, 1.951, 3.784], [8.093, 8.839, 1.681], [5.476, 2.369, 12.173], [2.638, 3.975, 3.325], [13.802, 0.508, 13.224], [3.95, 8.84, 7.681], [12.58, 9.355, 6.584], [6.097, 9.811, 12.442], [1.364, 6.873, 1.434], [10.697, 11.856, 10.768], [4.635, 0.605, 9.321], [6.025, 4.427, 1.454], [3.576, 11.628, 11.04], [13.123, 3.02, 5.354], [6.1, 10.111, 1.087], [7.059, 8.07, 5.977], [13.272, 13.239, 6.119], [10.052, 13.524, 8.182], [3.482, 1.232, 0.99], [9.353, 5.332, 6.86], [3.236, 3.896, 9.706], [9.09, 7.631, 12.416], [2.078, 6.64, 9.389], [12.821, 8.988, 3.091], [12.265, 5.772, 6.978], [11.807, 6.457, 0.508], [10.854, 13.401, 5.859], [12.325, 3.226, 12.331], [8.429, 1.868, 6.084], [5.222, 7.149, 3.25], [10.91, 13.621, 13.731], [5.124, 11.263, 4.942], [9.152, 4.231, 12.456], [8.742, 11.963, 1.807], [2.059, 0.825, 5.438], [10.488, 11.307, 4.657], [2.82, 12.176, 7.615], [3.004, 8.439, 12.335]], "S": [[6.774, 4.061, 13.032], [6.643, 12.262, 1.146], [7.868, 7.086, 0.299], [12.168, 11.119, 3.153], [0.075, 1.701, 11.434], [4.486, 3.801, 4.557], [1.067, 2.481, 3.756], [8.851, 5.911, 11.041], [10.172, 1.332, 4.792], [4.201, 5.88, 9.424], [11.341, 7.391, 2.49], [3.483, 3.279, 11.839], [8.874, 1.532, 8.191], [9.362, 13.141, 12.312], [10.902, 4.448, 8.216], [3.191, 10.38, 6.024], [2.656, 10.532, 9.329], [10.448, 9.517, 5.933], [10.013, 13.75, 1.848], [0.238, 4.846, 6.336], [2.003, 6.127, 3.489], [1.889, 7.735, 7.505], [12.12, 1.667, 0.317], [0.784, 13.063, 4.454], [13.821, 8.406, 4.981], [5.003, 8.164, 11.41], [8.388, 11.338, 3.891], [5.772, 11.733, 11.372], [1.273, 7.85, 11.119], [7.003, 2.505, 2.213], [12.757, 12.428, 13.254], [5.167, 0.699, 13.585], [13.834, 5.481, 0.432]], "Se": [[6.62, 1.423, 10.402], [5.266, 12.696, 8.03], [4.016, 0.3, 3.089], [7.565, 4.051, 6.04], [4.539, 9.621, 2.846], [10.811, 5.912, 5.112], [0.977, 4.554, 9.71], [3.394, 6.947, 0.243], [8.849, 11.762, 9.043], [0.654, 9.119, 1.504], [2.651, 10.684, 13.042], [1.612, 13.74, 0.75], [10.279, 4.598, 0.662], [8.23, 9.529, 11.373], [8.327, 7.248, 7.814], [3.864, 2.417, 7.994], [10.129, 2.471, 11.318], [2.823, 13.847, 10.727], [7.83, 7.413, 3.682], [6.468, 0.659, 5.508], [11.802, 13.873, 9.667], [9.851, 10.134, 0.82], [0.147, 1.332, 7.168], [12.392, 7.736, 8.321], [11.467, 7.913, 12.607], [6.841, 10.301, 6.521], [4.979, 7.001, 5.734], [3.272, 3.624, 1.01], [13.402, 11.326, 7.647]]}}, "structure_relaxed_by_dft": {"cubic_cell_side_angstrom": 14.011, "positions_angstrom": {"Ge": [[5.598, 1.96, 3.803], [8.155, 8.88, 1.71], [5.519, 2.404, 12.268], [2.651, 4.007, 3.32], [13.915, 0.539, 13.297], [4.012, 8.968, 7.823], [12.66, 9.421, 6.611], [6.134, 9.863, 12.584], [1.354, 6.928, 1.426], [10.825, 11.876, 10.857], [4.693, 0.597, 9.428], [6.018, 4.423, 1.476], [3.632, 11.692, 11.12], [13.226, 2.996, 5.433], [6.185, 10.206, 1.14], [7.054, 8.151, 5.962], [13.413, 13.332, 6.156], [10.165, 13.581, 8.238], [3.485, 1.251, 0.987], [9.364, 5.379, 6.916], [3.265, 3.923, 9.796], [9.122, 7.683, 12.525], [2.117, 6.688, 9.439], [12.913, 9.046, 3.12], [12.296, 5.817, 7.0], [11.883, 6.524, 0.487], [10.983, 13.493, 5.908], [12.387, 3.238, 12.356], [8.46, 1.851, 6.144], [5.206, 7.207, 3.261], [10.993, 13.71, 13.777], [5.152, 11.387, 4.996], [9.186, 4.252, 12.527], [8.854, 12.044, 1.809], [2.129, 0.878, 5.459], [10.583, 11.391, 4.692], [2.845, 12.3, 7.688], [3.032, 8.483, 12.409]], "S": [[6.79, 4.117, 13.136], [6.755, 12.364, 1.117], [7.912, 7.125, 0.316], [12.265, 11.189, 3.182], [0.154, 1.79, 11.548], [4.528, 3.847, 4.533], [1.075, 2.522, 3.784], [8.891, 5.959, 11.135], [10.184, 1.299, 4.821], [4.237, 5.912, 9.522], [11.465, 7.418, 2.5], [3.502, 3.271, 11.923], [8.909, 1.446, 8.246], [9.423, 13.116, 12.437], [10.928, 4.531, 8.291], [3.244, 10.484, 6.111], [2.67, 10.625, 9.415], [10.53, 9.567, 5.939], [10.154, 13.824, 1.828], [0.183, 4.894, 6.357], [2.004, 6.165, 3.48], [1.939, 7.831, 7.585], [12.196, 1.692, 0.254], [0.854, 13.169, 4.501], [13.912, 8.455, 5.015], [5.055, 8.21, 11.517], [8.472, 11.476, 3.914], [5.827, 11.786, 11.483], [1.308, 7.907, 11.171], [7.032, 2.498, 2.217], [12.871, 12.558, 13.273], [5.208, 0.74, 13.704], [13.928, 5.57, 0.353]], "Se": [[6.672, 1.466, 10.495], [5.327, 12.778, 8.14], [4.026, 0.315, 3.09], [7.584, 4.041, 6.168], [4.603, 9.732, 2.895], [10.817, 5.948, 5.155], [1.002, 4.599, 9.748], [3.399, 7.025, 0.246], [9.026, 11.75, 9.064], [0.676, 9.18, 1.551], [2.707, 10.731, 13.122], [1.603, 13.862, 0.747], [10.388, 4.627, 0.601], [8.268, 9.606, 11.5], [8.286, 7.311, 7.813], [3.857, 2.4, 8.104], [10.099, 2.456, 11.393], [2.887, 13.929, 10.851], [7.863, 7.437, 3.695], [6.433, 0.71, 5.596], [11.846, 13.982, 9.803], [9.927, 10.162, 0.855], [0.22, 1.3, 7.247], [12.454, 7.789, 8.34], [11.507, 7.972, 12.687], [6.923, 10.387, 6.504], [4.95, 7.123, 5.744], [3.282, 3.65, 1.01], [13.501, 11.387, 7.675]]}}, "run_times": ["melt and quench on a learned NEP in LAMMPS, and an anneal on PET-MAD-S 1.6, 6 runs (100 atoms): 954 to 1,520 s each on 4 vCPUs (AMD EPYC).", "r²SCAN+rVV10 relaxation in VASP, 6 runs (100 atoms): 445 to 4,127 s each on 16 vCPUs (AMD EPYC, Intel Xeon).", "r²SCAN response to a field in VASP, 4 runs (100 atoms): 1,150 to 3,476 s each on 16 vCPUs (AMD EPYC, Intel Xeon).", "r²SCAN+rVV10 force constants in VASP, 4 runs (100 atoms): 576 to 893 s each on 16 vCPUs (AMD EPYC).", "r²SCAN+rVV10 elastic constants in VASP, 6 runs (100 atoms): 685 to 1,287 s each on 16 vCPUs (AMD EPYC, Intel Xeon).", "HSE06 levels in VASP, 4 runs (100 atoms): 119 to 398 s each on 16 vCPUs (AMD EPYC).", "r²SCAN optical spectrum in VASP, 4 runs (100 atoms): 612 to 1,298 s each on 16 vCPUs (AMD EPYC, Intel Xeon)."]}